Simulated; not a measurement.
{"formula": "MgGa3", "space_group": "I4/mmm", "property": "electric field gradients and quadrupole couplings", "method": {"name": "r²SCAN", "program": "dft", "known_error": "In our tests on 74 crystals, 83 quadrupole couplings of various elements lay typically 10% from the measured ones, and within 25% four times in five, though small ones can be far off."}, "notes": ["The gradients are for atoms at rest. Vzz is the tensor's principal value of largest size. A coupling is the size of eQVzz/h, for the isotope's tabulated quadrupole moment Q (Stone, IAEA, INDC(NDS)-0833, 2021). A site's number counts its element's sites in the structure's order."], "caution": "Some of these results are doubtful; see the notes after them.", "values": {"sites": {"Mg": {"Vzz_1e21_V_per_m2": -0.09, "asymmetry": 0.0, "isotope": "25Mg", "quadrupole_coupling_size_MHz": 0.441, "highest_NQR_line_MHz": 0.132}, "Ga1": {"Vzz_1e21_V_per_m2": 3.8, "asymmetry": 0.0, "Vzz_axis": "along c", "isotope": "69Ga", "quadrupole_coupling_size_MHz": 15.7, "highest_NQR_line_MHz": 7.86}, "Ga2": {"Vzz_1e21_V_per_m2": -0.61, "asymmetry": 0.0, "Vzz_axis": "along c", "isotope": "69Ga", "quadrupole_coupling_size_MHz": 2.52, "highest_NQR_line_MHz": 1.26}}}, "structure": {"cell": {"a": 4.092, "c": 8.532}, "sites": [["Mg", "2a", 0, 0, 0], ["Ga", "2b", 0, 0, 0.5], ["Ga", "4d", 0, 0.5, 0.25]], "relaxed_in": "r²SCAN", "starting_structure": "a calculated one from the Alexandria database"}, "ground_state": {"method": "r²SCAN", "program": "dft", "energy_above_hull_meV_per_atom": 90, "magnetic_order": "none"}, "notes_on_the_results": {"notes": ["At Ga2, a coarser mesh of k-points changes the gradient by 11%.", "By Löwdin's projections, Ga1's p orbital along the axis of Vzz holds 0.59 electrons, and the two across it 0.78 each on average; Ga2's p orbital along the axis of Vzz holds 0.79 electrons, and the two across it 0.70 each on average. These counts move charge from anions to cations, so they compare only between sites with like neighbours, and to about 0.03 electron. In our tests an imbalance of under 0.2 electron followed the gradient poorly.", "At Mg, a coarser mesh of k-points may change the gradient by up to a quarter, or by 0.04 × 10²¹ V/m² where it is small.", "The remaining notes are on the crystal's structure and ground state.", "Another structure of this formula, one from the Materials Project in space group Pm-3m, lies 11 meV per atom below the crystal."]}, "run_times": {"this_property": ["r²SCAN single point with electric field gradients (4 atoms, 16,000 k-points): 15 s on 16 vCPUs (AMD EPYC).", "r²SCAN single point with electric field gradients (4 atoms, 5,488 k-points): 15 s on 4 vCPUs (AMD EPYC).", "r²SCAN single point (4 atoms, 3,200 k-points): 36 s on 4 vCPUs (Intel Xeon).", "Together these used 7.4 vCPU-minutes."]}}